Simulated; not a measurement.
{"formula": "Y4Al2O9", "space_group": "P2_1/c", "property": "point defect", "of": {"defect": "Co on Y's site", "site": ["Y", "4e", 0.0232, 0.0956, 0.3064]}, "method": {"name": "r²SCAN supercell at one k-point, searched from several starting structures in PBEsol, corrected for its size, and set against HSE06's band edges", "program": "VASP 6.6.1, with our DFT code for the band edges and the permittivity, and pydefect 0.10.1 for the correction", "known_error": "Twenty-nine levels of Ti to Cu, nearly all in tetrahedral semiconductors, were 0.2 eV from measured ones on average, but both in gaps of over 3.5 eV were 0.8 too high; formation energies were 0.5 eV off for Schottky and Frenkel pairs, nearly all in halides, and a like calculation of neutral oxygen vacancies was 0.8 eV off."}, "notes": ["An electron that might trap itself beside it wasn't sought. Only the nearest neighbours are listed, so longer bonds may be left out.", "The remaining notes are on the crystal's structure and ground state.", "The gap in r²SCAN is typically 20 to 30% too narrow, by our tests."], "caution": "Some of these results are doubtful; see the notes after them.", "structure": {"cell": {"a": 7.373, "b": 10.47, "c": 11.136, "beta": 108.53}, "sites": [["Y", "4e", 0.0232, 0.0956, 0.3064], ["Y", "4e", 0.1624, 0.621, 0.5845], ["Y", "4e", 0.3394, 0.1272, 0.9382], ["Y", "4e", 0.476, 0.6098, 0.2146], ["Al", "4e", 0.217, 0.1798, 0.6277], ["Al", "4e", 0.3459, 0.6777, 0.886], ["O", "4e", 0.0738, 0.2349, 0.4807], ["O", "4e", 0.0777, 0.506, 0.3932], ["O", "4e", 0.2115, 0.0171, 0.653], ["O", "4e", 0.2107, 0.7366, 0.2526], ["O", "4e", 0.2309, 0.2387, 0.2687], ["O", "4e", 0.304, 0.5185, 0.8389], ["O", "4e", 0.3628, 0.731, 0.0378], ["O", "4e", 0.4334, 0.2391, 0.6163], ["O", "4e", 0.436, 0.5074, 0.608]], "relaxed_in": "r²SCAN", "starting_structure": "a measured one from the Crystallography Open Database"}, "values": {"stable_charges": null, "transition_levels": null, "formation_energy_with_fermi_level_at_valence_band_top_eV": null, "formation_energy_with_fermi_level_in_mid_gap_eV": null}, "ground_state": {"method": "r²SCAN", "program": "our DFT code", "energy_above_hull_meV_per_atom": 20, "magnetic_order": "none"}, "notes_on_the_results": {"notes": ["Charges from +4 to −4 were calculated, in a supercell of 120 atoms whose images lie 11.2 Å apart. There, at one mean-value k-point, away from Γ, VASP relaxed 54 defect structures with PBEsol, and then, with r²SCAN, the best at each charge that the defect held. A relaxation stops, often at its first step in the second functional, once it is predicted to gain under 4 meV more in the first or 8 meV in the second, and that gain is counted. One that runs out of steps may have up to 50 meV left. The size correction (after Kumagai and Oba) uses a static permittivity of 11.9 to 15.7 by axis. Of three sites it is on the one that is lowest at a charge of 0, by 0.41 and 0.55 eV in PBEsol. Its other charges were started only there, and on another site its levels may differ. Of the four sites that Y has, only three were calculated.", "The band edges are HSE06's, by our DFT code, 6.0 eV apart. Aligned by the mean electrostatic potential, HSE06's valence-band top lies 0.78 eV below r²SCAN's, and its conduction-band bottom 0.23 eV above r²SCAN's, whose gap is 5.03 eV with the supercell's settings. Unless it is said below, a deep level stays put while those edges move, so its depth changes by that edge's shift.", "The defect's levels aren't settled, since at a charge of −4 a run didn't finish or didn't settle.", "The study goes on without counting those runs of the defect, so none of the numbers below is settled. As the Fermi level rises through the gap, the defect's charge goes from +2 to +1, then 0, then −1, then −3. (+2/+1) lies 0.79 eV above the valence-band top and 5.25 eV below the conduction-band bottom. (+1/0) lies 1.23 eV above the valence-band top and 4.81 eV below the conduction-band bottom. (0/−1) lies 2.69 eV above the valence-band top and 3.35 eV below the conduction-band bottom. (−1/−3) lies 5.76 eV above the valence-band top and 0.28 eV below the conduction-band bottom. It takes more than one electron at once (negative U), and there the charge −2 lies 0.20 eV higher.", "At a charge of 0, with four unpaired electrons and 79% of the atoms' spin on one Co, it has 5 O at 1.83 to 2.33 Å, where Y had 6 O at 2.21 to 2.36 Å (of which 1 O is now 2.99 Å away), and lies 0.5 Å off the site. At a charge of −1, with three unpaired electrons and 92% of the atoms' spin on one Co, it has 5 O at 2.02 to 2.41 Å, where Y had 6 O at 2.21 to 2.36 Å (of which 1 O is now 2.90 Å away), and lies 0.4 Å off the site. At a charge of +1, with three unpaired electrons and 80% of the atoms' spin on one Co, it has 5 O at 1.85 to 2.02 Å, where Y had 6 O at 2.21 to 2.36 Å (of which 1 O is now 3.07 Å away), and lies 0.5 Å off the site. At a charge of +2, with two unpaired electrons and 60% of the atoms' spin on one Co, it has 6 O at 1.73 to 2.37 Å, where Y had 6 O at 2.21 to 2.36 Å. At a charge of −3, with one unpaired electron and 85% of the atoms' spin on one Co, it has 2 O at 1.89 Å, where Y had 6 O at 2.21 to 2.36 Å (of which 4 O are now 2.45 to 3.57 Å away), and lies 1.3 Å off the site.", "Formation energy, not settled: 1.79 eV with the Fermi level in mid-gap (0.10 eV at the valence-band top and −1.79 eV at the conduction-band bottom), under the conditions of growth that favour the defect most, with chemical potentials, counted from the elements at 0 K, of −1.72 eV for Co and −8.03 eV for Y, in equilibrium with O₂ gas at 1000 K and 1 bar, solid Y₂O₃ from the Materials Project and solid Co₃O₄ from the Materials Project. Where the energy is below zero, the defect would form until it had moved the Fermi level. These energies put the crystal 20 meV per atom above its competing phases of other formulas, which is within the functional's error, so it is taken as level with them, which narrows the chemical potentials' range or fixes them.", "At a charge of 0 the defect can capture an electron from the conduction-band bottom, which frees 3.35 eV. Its luminescence isn't settled, since its levels aren't, so these numbers are only for information. The atoms then move, by 2.4 amu^½ Å in mass-weighted distance, and give 1.21 eV to phonons, so the emission peaks at 2.14 eV. Of that relaxation, 0.37 eV is the correction for the cell's size, mostly for the ions' polarisation beyond it. The motion and its forces are only those within the cell. By the forces that set off that motion, the phonons' mean energy is 68 meV, and so the Huang–Rhys factor is 18. That makes the band 0.68 eV wide at half its height in the cold, and 0.73 eV at 300 K. The two states' parabolas cross 0.95 eV up, which is the classical barrier to capture without light. Any error in HSE06's gap passes into these energies.", "At a charge of −4 at least one starting structure didn't settle, or rearranged the whole cell, and is left out. Where Co has a partly filled d or f shell, its levels are less sure, since r²SCAN misplaces such a shell. The spin isn't settled, since with four unpaired electrons the charge of +2 lies only about 0.12 eV higher than with two; and with five unpaired electrons the charge of +1 lies only about 0.01 eV higher than with three. That near the conduction-band bottom, and at so high a charge, (−1/−3) may not lie in the gap at all, given the error of the correction for the cell's size."]}, "run_times": {"this_property": ["Our DFT code, r²SCAN single point (60 atoms, 12 k-points): 19 s on 4 vCPUs (AMD EPYC 9R45).", "Our DFT code, HSE06 single point with band energies (60 atoms, 6 k-points, bands at 1 k-point): 3.1 min on 32 vCPUs (AMD EPYC).", "Our DFT code, r²SCAN single point with band energies (60 atoms, 24 k-points, bands at 4 k-points): 19 s on 16 vCPUs (AMD EPYC).", "Our DFT code, r²SCAN DFPT Γ-point phonons, permittivity and Born charges with their ground state (60 atoms, 12 k-points, further k-points of its own for the field's response): 4.7 min on 16 vCPUs (AMD EPYC).", "pydefect, finite-size charge corrections, 60 runs: 2 to 4 s each on 4 vCPUs, summing to 2.6 min.", "Its runs, timed or not, include those on the perfect crystal, and any on an element, but not those behind its hull of competing phases."]}}